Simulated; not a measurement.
{"formula": "NiTa2O6", "space_group": "P4_2/mnm", "property": "vacancy", "of": {"defect": "O vacancy", "site": ["O", "8j", 0.2971, 0.2971, 0.3255], "charge": 0}, "method": {"name": "r²SCAN+U (U = 2.4 eV on Ni) supercell, relaxed in a fixed cell", "program": "dft"}, "notes": ["It is in an antiferromagnetic supercell of 108 atoms that repeats every 10.3 Å.", "With a U, the energy of elemental O has a shift that is fitted to measured formation enthalpies.", "In the compound the chemical potential of O is at most its element's, and wherever it is lower, the vacancy costs less by as much.", "Only the neutral defect was calculated, though in a crystal with a gap a charged one may cost less.", "An element's sites are numbered in the order in which the structure lists them.", "The values leave out spin–orbit coupling.", "The remaining notes are on the crystal's structure and ground state.", "In our tests on oxides of divalent Mn or Ni, the gap in r²SCAN with a U was mostly too narrow, by up to 1.8 eV.", "r²SCAN+U can choose the wrong magnetic order, or give one to a crystal that really has none."], "values": {"formation_energy_with_its_atom_put_in_its_element_eV": 6.43, "element_as": "O₂'s fitted energy", "change_of_net_moment_muB": 0.0}, "structure": {"cell": {"a": 4.73, "c": 9.114}, "sites": [["Ni", "2a", 0, 0, 0], ["Ta", "4e", 0, 0, 0.3314], ["O", "4f", 0.31, 0.31, 0], ["O", "8j", 0.2971, 0.2971, 0.3255]], "relaxed_in": "r²SCAN+U (U = 2.4 eV on Ni)", "starting_structure": "a measured one from the Crystallography Open Database"}, "ground_state": {"method": "r²SCAN+U", "program": "dft", "energy_above_hull_meV_per_atom": 0, "magnetic_order": "antiferromagnetic"}, "notes_on_the_results": {"notes": ["Of the sites that DFT relaxed, the cheapest is O2.", "Relaxing moves the nearest atoms: 2 Ta by between 0.02 Å inwards and 0.08 Å outwards; 1 Ni by 0.14 Å inwards.", "The crystal's gap in r²SCAN+U is 3.37 eV, and the vacancy leaves 1.0 electrons in it, about 0.4 eV above the valence band, and 1.0 electrons in it, about 2.1 eV above the valence band, and 1.0 electrons in it, about 2.5 eV above the valence band. Further filled levels lie up to about 0.2 eV above the valence band.", "Taken as a simple anion's, the vacancy frees two electrons. A U can hold them on single atoms, so relaxations were started with them on chosen atoms, and with none chosen. In the lowest, they go partly to 1 Ni at 2.1 Å from the empty site. The moment within that atom's sphere is 1.4 μB, against 1.7 in the crystal. Of the three starts, one ended in that state. The start on 1 Ni at 3.6 Å and 1 Ni at 4.2 Å ended with them partly on 1 Ni at 2.1 Å, 0.09 eV higher. The start with none chosen ended with them partly on 1 Ni at 2.1 Å, 0.09 eV higher. Other placements may be lower.", "A learned potential (PET-OMat) gave DFT its first guesses, and found no other low minimum by pushing the atoms around this vacancy. Also relaxed: another O2, 0.08 eV higher (its largest move is Ta's 0.21 Å and its highest filled level lies about 2.9 eV above the valence band); O1, 0.33 eV higher (its largest move is O's 0.25 Å and its highest filled level lies about 3.4 eV above the valence band); another O1, 0.34 eV higher (its largest move is O's 0.25 Å and its highest filled level lies about 3.4 eV above the valence band)."]}, "run_times": {"this_property": ["The learned potential PET-OMat, relaxations of a supercell with a vacancy (107 atoms, 4 defect positions): 99 s on 16 vCPUs (AMD EPYC).", "r²SCAN+U relaxation in a fixed cell, 11 runs (107 atoms, 8 k-points, spin-polarised): from 2.6 min (7 steps) to 12 min (14 steps) on 16 vCPUs, summing to 61 min.", "r²SCAN+U relaxation in a fixed cell, 2 runs (8 k-points, spin-polarised): 7 s (108 atoms, 6 steps) and 10 s (107 atoms, 7 steps) on one H100 GPU.", "r²SCAN+U single point, 2 runs (36 atoms, spin-polarised): 2.1 min (24 k-points) and 2.6 min (36 k-points) on 4 vCPUs (Intel Xeon).", "r²SCAN+U single point, 2 runs (107 atoms, 12 k-points, spin-polarised): 6 s each on one H100 GPU.", "Together these used 17 vCPU-hours and 30 s of an H100.", "Its runs, timed or not, include those on the perfect crystal, but not any shared ones behind its element's energy."]}}